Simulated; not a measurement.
{"material": "Au₃Cu on Si(111)", "family": "metallic compounds on silicon and germanium", "design": {"semiconductor": "Si", "face": "(111)", "contact": "Au3Cu"}, "name": "Au₃Cu on Si(111)", "semiconductor": "Si", "semiconductor_face": "(111)", "contact": "Au3Cu", "contact_structure": "relaxed from COD 1510492", "contact_space_group": "Pm-3m", "spin": "none, so any magnetic order is left out", "terminating_element": null, "segregated_element": null, "method": "Periodic cells of alternating semiconductor and contact, each with two interfaces and its own orientation of the contact, which takes the strain. The learned potential PET-MAD chose each cell's endings and arrangement. Our DFT code then relaxed all but the semiconductor's middle in r²SCAN (PAW, 480 eV). A barrier joins r²SCAN's Fermi level to the bulk's HSE06 band edges through the electrostatic potential in that middle, with spin–orbit coupling in the valence edge. It and the interface energy are means of the cell's two interfaces. The interface energy is against the bulk semiconductor and the strained contact, whose strain energy is the learned potential's, at the chemical potentials given, which are in the middle of any range that is left free, and against the pure element for any added atoms. That with no reservoir has each cell at the potentials that favour it least, of those that the two crystals allow. A relaxation has settled once its forces are under 0.12 eV/Å and the next step promises under 0.03 eV, or once they are under 0.35 eV/Å and two steps have gained under 0.03 eV.", "check_against_measurements": {"summary": "This method failed its comparison with measurements on such contacts. Against published barriers of 12 compound contacts on Si and Ge, half of them sputtered nitrides and most with one reading, it was 0.30 eV off (root mean square). The difference between two contacts was 0.36 eV off, which is worse than the 0.26 eV of predicting none, and had the right sign in only 7 of 18 pairs that differ by 0.2 eV or more. Three of the nitrides, including the worst miss, had an amorphous layer at the interface, which the calculation lacks, but it fails without them too. SiGe and interface energies are unchecked. So these values are this method's, and aren't known to be a real contact's.", "properties": {}}, "notes": ["every interface is clean and at 0 K; the search lets the outer 3 to 4 Å of each crystal mix, which for a reactive metal can take up most or all of the contact, as that may be only 11 Å thick", "the search is short and can miss the lowest arrangement, and the barriers have no image lowering or band bending", "the k-mesh is shifted to leave out the zone's centre, so states at a band's very edge aren't sampled; a negative barrier means that the Fermi level lies in the band, and its size is rough", "VASP supplied the band edges' small steps from the k-mesh to the true extrema, and the spin–orbit shift"], "caution": "Some of these results are doubtful; see the notes after them.", "electron_barrier_eV": 0.71, "hole_barrier_eV": 0.41, "hse06_band_gap_eV": 1.12, "interface_energy_J_per_m2": 0.51, "interface_energy_with_no_reservoir_J_per_m2": 0.52, "values_are": "means over the cells", "cells_without_a_result": 0, "barrier_standard_error_eV": 0.07, "barrier_standard_error_is": "from the 0.14 eV by which such a contact's cells usually scatter", "chemical_potentials_against_the_elements_eV": {"Si": 0.0, "Au": -0.01, "Cu": -0.05}, "cells": [{"contact_face": "(111)", "contact_strains_percent": [1.7, 1.7], "area_angstrom2": 115.3, "formula": "Au73Cu20Si144", "electron_barrier_eV": 0.72, "hole_barrier_eV": 0.4, "interface_energy_J_per_m2": 0.54, "k_mesh": [4, 4, 1], "largest_force_eV_per_angstrom": 0.054, "relaxation_settled": true, "thickest_mixed_layer_angstrom": 0.0, "contact_atoms": 93, "contact_atoms_over_3.6_angstrom_from_the_semiconductors": 63, "structure_from_the_learned_potential": {"lattice_angstrom": [[11.539, 0.0, 0.0], [-5.77, 9.993, 0.0], [-1.821, 1.639, 38.864]], "species": ["Au", "Cu", "Au", "Cu", "Au", "Au", "Au", "Cu", "Au", "Au", "Au", "Au", "Au", "Au", "Au", "Cu", "Au", "Au", "Au", "Au", "Au", "Au", "Au", "Au", "Au", "Au", "Au", "Au", "Au", "Cu", "Si", "Si", "Si", "Si", "Si", "Si", "Si", "Si", "Si", "Si", "Si", "Si", "Si", "Si", "Si", "Si", "Si", "Si", "Si", "Si", "Si", "Si", "Si", "Si", "Si", "Si", "Si", "Si", "Si", "Si", "Si", "Si", "Si", "Si", "Si", "Si", "Si", "Si", "Si", "Si", "Si", "Si", "Si", "Si", "Si", "Si", "Si", "Si", "Si", "Si", "Si", "Si", "Si", "Si", "Si", "Si", "Si", "Si", "Si", "Si", "Si", "Si", "Si", "Si", "Si", "Si", "Si", "Si", "Si", "Si", "Si", "Si", "Si", "Si", "Si", "Si", "Si", "Si", "Si", "Si", "Si", "Si", "Si", "Si", "Si", "Si", "Si", "Si", "Si", "Si", "Si", "Si", "Si", "Si", "Si", "Si", "Si", "Si", "Si", "Si", "Si", "Si", "Si", "Si", "Si", "Si", "Si", "Si", "Si", "Si", "Si", "Si", "Si", "Si", "Si", "Si", "Si", "Si", "Si", "Si", "Si", "Si", "Si", "Si", "Si", "Si", "Si", "Si", "Si", "Si", "Si", "Si", "Si", "Si", "Si", "Si", "Si", "Si", "Si", "Si", "Si", "Si", "Si", "Si", "Au", "Au", "Au", "Au", "Au", "Au", "Au", "Au", "Au", "Au", "Au", "Au", "Cu", "Cu", "Cu", "Au", "Au", "Au", "Au", "Au", "Au", "Au", "Au", "Au", "Cu", "Au", "Cu", "Cu", "Au", "Au", "Cu", "Cu", "Cu", "Cu", "Cu", "Au", "Au", "Au", "Au", "Au", "Au", "Au", "Au", "Au", "Au", "Au", "Au", "Cu", "Cu", "Cu", "Cu", "Au", "Au", "Au", "Au", "Au", "Au", "Au", "Au", "Au", "Au", "Au", "Au"], "cartesian_positions_angstrom": [[-2.805, 5.016, -16.106], [5.854, 4.988, -16.071], [-4.241, 7.532, -16.042], [3.007, 0.061, -15.973], [4.427, 2.572, -16.055], [7.237, 2.612, -16.087], [1.548, 2.608, -15.991], [8.682, 0.086, -15.967], [-1.444, 2.532, -15.998], [4.438, 7.536, -16.016], [-1.288, 7.532, -16.001], [0.081, 0.043, -15.98], [3.047, 5.027, -16.0], [5.876, 0.073, -16.001], [1.512, 7.544, -15.948], [7.395, 4.264, -13.934], [5.927, 6.457, -13.797], [1.412, 4.413, -13.748], [4.332, 9.227, -13.733], [3.125, 1.725, -13.748], [-4.172, 9.175, -13.738], [0.07, 1.817, -13.678], [8.39, 1.859, -13.719], [-1.288, 9.183, -13.664], [-2.675, 6.633, -13.633], [-1.4, 4.239, -13.662], [1.476, 9.264, -13.619], [2.932, 6.7, -13.557], [4.794, 3.93, -13.565], [0.131, 6.827, -13.502], [1.88, 5.554, -11.515], [5.755, 5.556, -11.508], [0.015, 8.876, -11.497], [-1.89, 5.55, -11.486], [3.832, 2.238, -11.486], [7.752, 2.203, -11.444], [3.859, 8.886, -11.395], [-3.836, 8.894, -11.378], [0.02, 2.2, -11.331], [5.794, 3.319, -10.714], [3.831, 6.644, -10.653], [7.701, 6.645, -10.654], [0.001, 6.675, -10.64], [-1.893, 10.007, -10.633], [1.925, 9.987, -10.612], [1.941, 3.348, -10.61], [-1.906, 3.336, -10.591], [5.781, 9.976, -10.551], [5.779, 3.33, -8.303], [7.698, 6.654, -8.27], [3.844, 6.654, -8.267], [0.003, 6.67, -8.258], [-1.907, 10.0, -8.258], [1.936, 3.346, -8.245], [1.922, 9.989, -8.242], [-1.915, 3.346, -8.232], [5.775, 9.989, -8.204], [-1.924, 7.778, -7.468], [3.865, 4.44, -7.466], [5.772, 7.76, -7.463], [5.776, 1.119, -7.465], [7.69, 4.442, -7.465], [1.936, 1.117, -7.462], [1.929, 7.77, -7.461], [9.615, 1.115, -7.458], [0.011, 4.453, -7.456], [7.693, 4.442, -5.104], [5.77, 7.773, -5.104], [9.616, 1.11, -5.104], [0.0, 4.442, -5.104], [-1.923, 7.773, -5.104], [1.923, 1.11, -5.104], [3.846, 4.442, -5.104], [1.923, 7.773, -5.104], [5.77, 1.11, -5.104], [-1.923, 5.552, -4.318], [-3.846, 8.883, -4.318], [0.0, 2.221, -4.318], [1.923, 5.552, -4.318], [0.0, 8.883, -4.318], [3.846, 2.221, -4.318], [5.77, 5.552, -4.318], [3.846, 8.883, -4.318], [7.693, 2.221, -4.318], [-1.923, 5.552, -1.963], [-3.846, 8.883, -1.963], [0.0, 2.221, -1.963], [1.923, 5.552, -1.963], [0.0, 8.883, -1.963], [3.846, 2.221, -1.963], [5.77, 5.552, -1.963], [3.846, 8.883, -1.963], [7.693, 2.221, -1.963], [0.0, 6.662, -1.178], [-1.923, 9.993, -1.178], [1.923, 3.331, -1.178], [3.846, 6.662, -1.178], [1.923, 9.993, -1.178], [5.77, 3.331, -1.178], [-3.846, 6.662, -1.178], [0.0, 0.0, -1.178], [-1.923, 3.331, -1.178], [0.0, 6.662, 1.178], [-1.923, 9.993, 1.178], [1.923, 3.331, 1.178], [3.846, 6.662, 1.178], [1.923, 9.993, 1.178], [5.77, 3.331, 1.178], [-3.846, 6.662, 1.178], [5.77, 9.993, 1.178], [-1.923, 3.331, 1.178], [1.923, 7.773, 1.963], [5.77, 1.11, 1.963], [3.846, 4.442, 1.963], [5.77, 7.773, 1.963], [9.616, 1.11, 1.963], [7.693, 4.442, 1.963], [-1.923, 7.773, 1.963], [1.923, 1.11, 1.963], [0.0, 4.442, 1.963], [1.923, 7.773, 4.318], [5.77, 1.11, 4.318], [3.846, 4.442, 4.318], [5.77, 7.773, 4.318], [9.616, 1.11, 4.318], [7.693, 4.442, 4.318], [-1.923, 7.773, 4.318], [1.923, 1.11, 4.318], [0.0, 4.442, 4.318], [3.846, 8.883, 5.104], [7.693, 2.221, 5.104], [5.77, 5.552, 5.104], [-3.846, 8.883, 5.104], [0.0, 2.221, 5.104], [-1.923, 5.552, 5.104], [0.0, 8.883, 5.104], [3.846, 2.221, 5.104], [1.923, 5.552, 5.104], [5.772, 5.547, 7.453], [3.841, 8.898, 7.459], [1.903, 5.542, 7.461], [7.69, 2.222, 7.462], [-0.012, 2.227, 7.462], [-1.93, 5.546, 7.464], [3.836, 2.202, 7.465], [-3.854, 8.902, 7.471], [-0.018, 8.874, 7.478], [3.837, 6.662, 8.18], [5.758, 3.317, 8.229], [-3.845, 6.676, 8.227], [1.907, 9.996, 8.245], [1.915, 3.318, 8.257], [-0.012, 0.02, 8.275], [-1.928, 3.33, 8.279], [-0.016, 6.647, 8.286], [-1.929, 9.987, 8.309], [3.84, 6.661, 10.517], [5.76, 3.309, 10.589], [-3.844, 6.682, 10.587], [7.676, 0.005, 10.615], [1.914, 3.316, 10.632], [-0.023, 0.035, 10.664], [-1.924, 3.325, 10.672], [-0.013, 6.62, 10.685], [-1.92, 9.979, 10.7], [5.741, 7.772, 11.34], [3.845, 4.46, 11.356], [1.937, 7.761, 11.373], [7.66, 4.46, 11.369], [5.765, 1.108, 11.507], [1.934, 1.104, 11.516], [-1.931, 7.759, 11.514], [9.564, 1.104, 11.531], [0.016, 4.395, 11.563], [8.507, 2.378, 13.62], [-0.262, 2.857, 13.636], [6.867, 0.008, 13.6], [2.562, 2.506, 13.639], [-0.366, 7.407, 13.65], [7.179, 4.888, 13.663], [5.478, 2.38, 13.671], [2.537, 7.521, 13.694], [3.96, 4.987, 13.696], [1.097, 0.181, 13.699], [5.467, 7.602, 13.701], [-3.094, 7.518, 13.704], [9.844, 0.113, 13.741], [1.047, 5.1, 13.761], [-1.67, 5.102, 13.926], [-0.304, 9.203, 15.953], [2.578, 9.248, 15.939], [9.905, 1.727, 16.003], [5.488, 4.148, 15.947], [-3.189, 9.204, 15.99], [2.567, 4.177, 15.984], [5.489, 9.222, 15.975], [4.01, 1.698, 15.994], [6.934, 6.699, 15.969], [4.028, 6.694, 15.92], [1.126, 6.729, 16.0], [6.932, 1.691, 15.961], [1.166, 1.729, 16.006], [-0.31, 4.259, 16.085], [8.432, 4.139, 16.055], [-1.736, 6.712, 16.013], [-4.636, 8.359, 18.253], [-1.724, 3.358, 18.326], [1.165, 8.383, 18.265], [4.034, 3.368, 18.249], [-1.714, 8.368, 18.274], [-3.177, 5.87, 18.29], [-0.28, 5.894, 18.352], [1.164, 3.374, 18.324], [-0.28, 0.867, 18.312], [2.604, 0.86, 18.295], [4.025, 8.371, 18.233], [2.587, 5.882, 18.238], [5.47, 5.86, 18.212], [6.908, 3.361, 18.287], [5.493, 0.855, 18.262], [8.373, 0.877, 18.269], [9.8, 0.041, 20.578], [6.937, 5.035, 20.532], [4.055, 0.001, 20.611], [1.113, 5.054, 20.593], [1.16, 0.031, 20.578], [5.474, 7.534, 20.501], [-3.161, 7.551, 20.55], [-1.759, 5.035, 20.61], [8.363, 2.518, 20.578], [-0.292, 2.537, 20.607], [6.918, 0.035, 20.579], [-0.302, 7.545, 20.623], [2.59, 7.538, 20.531], [4.018, 5.022, 20.476], [2.597, 2.511, 20.576], [5.469, 2.514, 20.545]]}, "structure_relaxed_in_r2scan": {"lattice_angstrom": [[11.539, 0.0, 0.0], [-5.77, 9.993, 0.0], [-1.853, 1.635, 38.789]], "species": ["Au", "Cu", "Au", "Cu", "Au", "Au", "Au", "Cu", "Au", "Au", "Au", "Au", "Au", "Au", "Au", "Cu", "Au", "Au", "Au", "Au", "Au", "Au", "Au", "Au", "Au", "Au", "Au", "Au", "Au", "Cu", "Si", "Si", "Si", "Si", "Si", "Si", "Si", "Si", "Si", "Si", "Si", "Si", "Si", "Si", "Si", "Si", "Si", "Si", "Si", "Si", "Si", "Si", "Si", "Si", "Si", "Si", "Si", "Si", "Si", "Si", "Si", "Si", "Si", "Si", "Si", "Si", "Si", "Si", "Si", "Si", "Si", "Si", "Si", "Si", "Si", "Si", "Si", "Si", "Si", "Si", "Si", "Si", "Si", "Si", "Si", "Si", "Si", "Si", "Si", "Si", "Si", "Si", "Si", "Si", "Si", "Si", "Si", "Si", "Si", "Si", "Si", "Si", "Si", "Si", "Si", "Si", "Si", "Si", "Si", "Si", "Si", "Si", "Si", "Si", "Si", "Si", "Si", "Si", "Si", "Si", "Si", "Si", "Si", "Si", "Si", "Si", "Si", "Si", "Si", "Si", "Si", "Si", "Si", "Si", "Si", "Si", "Si", "Si", "Si", "Si", "Si", "Si", "Si", "Si", "Si", "Si", "Si", "Si", "Si", "Si", "Si", "Si", "Si", "Si", "Si", "Si", "Si", "Si", "Si", "Si", "Si", "Si", "Si", "Si", "Si", "Si", "Si", "Si", "Si", "Si", "Si", "Si", "Si", "Si", "Au", "Au", "Au", "Au", "Au", "Au", "Au", "Au", "Au", "Au", "Au", "Au", "Cu", "Cu", "Cu", "Au", "Au", "Au", "Au", "Au", "Au", "Au", "Au", "Au", "Cu", "Au", "Cu", "Cu", "Au", "Au", "Cu", "Cu", "Cu", "Cu", "Cu", "Au", "Au", "Au", "Au", "Au", "Au", "Au", "Au", "Au", "Au", "Au", "Au", "Cu", "Cu", "Cu", "Cu", "Au", "Au", "Au", "Au", "Au", "Au", "Au", "Au", "Au", "Au", "Au", "Au"], "cartesian_positions_angstrom": [[-2.813, 5.03, -16.073], [5.853, 5.004, -16.056], [-4.256, 7.528, -16.036], [3.008, 0.063, -15.962], [4.423, 2.575, -16.046], [7.241, 2.615, -16.056], [1.556, 2.606, -15.966], [8.686, 0.093, -15.957], [-1.448, 2.551, -15.972], [4.427, 7.546, -16.0], [-1.294, 7.54, -15.998], [0.073, 0.043, -15.959], [3.043, 5.027, -15.983], [5.869, 0.086, -15.962], [1.517, 7.57, -15.969], [7.347, 4.27, -13.951], [5.915, 6.507, -13.769], [1.412, 4.389, -13.703], [4.316, 9.211, -13.699], [3.13, 1.722, -13.721], [-4.184, 9.174, -13.717], [0.074, 1.818, -13.66], [8.413, 1.854, -13.696], [-1.298, 9.173, -13.635], [-2.708, 6.677, -13.578], [-1.401, 4.279, -13.646], [1.467, 9.24, -13.597], [2.872, 6.704, -13.551], [4.715, 4.02, -13.616], [0.076, 6.768, -13.756], [1.894, 5.544, -11.484], [5.757, 5.546, -11.5], [0.012, 8.893, -11.475], [-1.885, 5.536, -11.46], [3.834, 2.216, -11.462], [7.751, 2.191, -11.431], [3.866, 8.896, -11.357], [-3.834, 8.891, -11.361], [0.022, 2.199, -11.311], [5.791, 3.31, -10.723], [3.84, 6.644, -10.654], [7.701, 6.638, -10.656], [0.008, 6.68, -10.653], [-1.897, 10.003, -10.61], [1.924, 9.987, -10.595], [1.951, 3.341, -10.605], [-1.912, 3.328, -10.588], [5.788, 9.977, -10.533], [5.782, 3.326, -8.309], [7.7, 6.648, -8.268], [3.846, 6.652, -8.266], [0.005, 6.669, -8.272], [-1.906, 9.995, -8.243], [1.936, 3.342, -8.24], [1.921, 9.987, -8.231], [-1.913, 3.34, -8.226], [5.779, 9.987, -8.191], [-1.921, 7.77, -7.473], [3.867, 4.436, -7.472], [5.774, 7.755, -7.466], [5.776, 1.12, -7.464], [7.689, 4.436, -7.469], [1.939, 1.116, -7.46], [1.927, 7.766, -7.466], [9.615, 1.112, -7.457], [0.01, 4.454, -7.462], [7.693, 4.442, -5.104], [5.77, 7.773, -5.104], [9.616, 1.11, -5.104], [0.0, 4.442, -5.104], [-1.923, 7.773, -5.104], [1.923, 1.11, -5.104], [3.846, 4.442, -5.104], [1.923, 7.773, -5.104], [5.77, 1.11, -5.104], [-1.923, 5.552, -4.318], [-3.846, 8.883, -4.318], [0.0, 2.221, -4.318], [1.923, 5.552, -4.318], [0.0, 8.883, -4.318], [3.846, 2.221, -4.318], [5.77, 5.552, -4.318], [3.846, 8.883, -4.318], [7.693, 2.221, -4.318], [-1.923, 5.552, -1.963], [-3.846, 8.883, -1.963], [0.0, 2.221, -1.963], [1.923, 5.552, -1.963], [0.0, 8.883, -1.963], [3.846, 2.221, -1.963], [5.77, 5.552, -1.963], [3.846, 8.883, -1.963], [7.693, 2.221, -1.963], [0.0, 6.662, -1.178], [-1.923, 9.993, -1.178], [1.923, 3.331, -1.178], [3.846, 6.662, -1.178], [1.923, 9.993, -1.178], [5.77, 3.331, -1.178], [-3.846, 6.662, -1.178], [0.0, 0.0, -1.178], [-1.923, 3.331, -1.178], [0.0, 6.662, 1.178], [-1.923, 9.993, 1.178], [1.923, 3.331, 1.178], [3.846, 6.662, 1.178], [1.923, 9.993, 1.178], [5.77, 3.331, 1.178], [-3.846, 6.662, 1.178], [5.77, 9.993, 1.178], [-1.923, 3.331, 1.178], [1.923, 7.773, 1.963], [5.77, 1.11, 1.963], [3.846, 4.442, 1.963], [5.77, 7.773, 1.963], [9.616, 1.11, 1.963], [7.693, 4.442, 1.963], [-1.923, 7.773, 1.963], [1.923, 1.11, 1.963], [0.0, 4.442, 1.963], [1.923, 7.773, 4.318], [5.77, 1.11, 4.318], [3.846, 4.442, 4.318], [5.77, 7.773, 4.318], [9.616, 1.11, 4.318], [7.693, 4.442, 4.318], [-1.923, 7.773, 4.318], [1.923, 1.11, 4.318], [0.0, 4.442, 4.318], [3.846, 8.883, 5.104], [7.693, 2.221, 5.104], [5.77, 5.552, 5.104], [-3.846, 8.883, 5.104], [0.0, 2.221, 5.104], [-1.923, 5.552, 5.104], [0.0, 8.883, 5.104], [3.846, 2.221, 5.104], [1.923, 5.552, 5.104], [5.78, 5.548, 7.454], [3.848, 8.906, 7.46], [1.907, 5.546, 7.458], [7.696, 2.224, 7.464], [-0.004, 2.229, 7.464], [-1.923, 5.555, 7.464], [3.84, 2.205, 7.474], [-3.85, 8.908, 7.481], [-0.011, 8.874, 7.488], [3.842, 6.668, 8.159], [5.764, 3.322, 8.232], [-3.841, 6.68, 8.23], [1.915, 10.0, 8.248], [1.92, 3.328, 8.253], [-0.01, 0.027, 8.286], [-1.922, 3.339, 8.261], [-0.008, 6.647, 8.29], [-1.922, 9.989, 8.323], [3.852, 6.672, 10.482], [5.766, 3.315, 10.599], [-3.836, 6.702, 10.592], [7.682, 0.014, 10.624], [1.919, 3.329, 10.628], [-0.018, 0.055, 10.683], [-1.914, 3.347, 10.641], [-0.01, 6.623, 10.693], [-1.916, 9.985, 10.727], [5.736, 7.785, 11.327], [3.852, 4.484, 11.329], [1.955, 7.76, 11.34], [7.672, 4.474, 11.34], [5.771, 1.114, 11.512], [1.946, 1.128, 11.524], [-1.92, 7.766, 11.528], [9.56, 1.144, 11.518], [0.018, 4.39, 11.561], [8.525, 2.303, 13.614], [-0.225, 2.847, 13.64], [6.829, -0.03, 13.597], [2.619, 2.463, 13.635], [-0.382, 7.426, 13.671], [7.197, 4.841, 13.646], [5.496, 2.37, 13.673], [2.529, 7.524, 13.664], [3.97, 4.974, 13.675], [1.106, 0.167, 13.708], [5.47, 7.591, 13.688], [-3.126, 7.51, 13.691], [9.848, 0.033, 13.741], [1.073, 5.124, 13.764], [-1.657, 5.102, 13.928], [-0.294, 9.203, 15.98], [2.58, 9.253, 15.939], [9.95, 1.71, 15.973], [5.498, 4.14, 15.937], [-3.174, 9.188, 15.988], [2.579, 4.172, 15.979], [5.508, 9.198, 15.992], [4.018, 1.693, 16.006], [6.939, 6.681, 15.964], [4.035, 6.68, 15.925], [1.138, 6.731, 15.994], [6.936, 1.682, 15.971], [1.184, 1.726, 16.016], [-0.304, 4.261, 16.07], [8.449, 4.106, 16.038], [-1.736, 6.71, 16.019], [-4.628, 8.353, 18.239], [-1.726, 3.356, 18.325], [1.162, 8.382, 18.247], [4.031, 3.362, 18.235], [-1.716, 8.362, 18.268], [-3.17, 5.854, 18.264], [-0.285, 5.884, 18.336], [1.151, 3.372, 18.306], [-0.293, 0.861, 18.302], [2.594, 0.852, 18.281], [4.007, 8.369, 18.209], [2.574, 5.878, 18.22], [5.462, 5.854, 18.192], [6.908, 3.362, 18.268], [5.486, 0.864, 18.262], [8.377, 0.895, 18.236], [9.78, 0.043, 20.536], [6.927, 5.038, 20.489], [4.043, 0.003, 20.551], [1.097, 5.048, 20.555], [1.139, 0.032, 20.548], [5.463, 7.53, 20.453], [-3.185, 7.54, 20.51], [-1.774, 5.045, 20.592], [8.351, 2.528, 20.548], [-0.305, 2.536, 20.582], [6.92, 0.033, 20.526], [-0.313, 7.535, 20.584], [2.581, 7.538, 20.5], [4.003, 5.028, 20.443], [2.586, 2.512, 20.534], [5.453, 2.524, 20.516]]}}, {"contact_face": "(111)", "contact_strains_percent": [3.6, 3.6], "area_angstrom2": 89.7, "formula": "Au55Cu15Si113", "electron_barrier_eV": 0.71, "hole_barrier_eV": 0.41, "interface_energy_J_per_m2": 0.52, "rough_electron_barriers_at_the_semiconductors_upper_and_lower_faces_from_the_field_in_its_middle_eV": [0.65, 0.78], "k_mesh": [4, 4, 1], "largest_force_eV_per_angstrom": 0.059, "relaxation_settled": true, "thickest_mixed_layer_angstrom": 0.7, "contact_atoms": 70, "contact_atoms_over_3.6_angstrom_from_the_semiconductors": 44, "structure_from_the_learned_potential": {"lattice_angstrom": [[-1.923, 9.993, 0.0], [-7.693, -6.662, 0.0], [0.372, -4.788, 38.75]], "species": ["Cu", "Cu", "Au", "Au", "Cu", "Au", "Au", "Au", "Au", "Au", "Au", "Au", "Si", "Cu", "Au", "Au", "Au", "Au", "Au", "Au", "Au", "Au", "Au", "Si", "Si", "Si", "Si", "Si", "Si", "Si", "Si", "Si", "Si", "Si", "Si", "Si", "Si", "Si", "Si", "Si", "Si", "Si", "Si", "Si", "Si", "Si", "Si", "Si", "Si", "Si", "Si", "Si", "Si", "Si", "Si", "Si", "Si", "Si", "Si", "Si", "Si", "Si", "Si", "Si", "Si", "Si", "Si", "Si", "Si", "Si", "Si", "Si", "Si", "Si", "Si", "Si", "Si", "Si", "Si", "Si", "Si", "Si", "Si", "Si", "Si", "Si", "Si", "Si", "Si", "Si", "Si", "Si", "Si", "Si", "Si", "Si", "Si", "Si", "Si", "Si", "Si", "Si", "Si", "Si", "Si", "Si", "Si", "Si", "Si", "Si", "Si", "Si", "Si", "Si", "Si", "Si", "Si", "Si", "Si", "Si", "Si", "Si", "Si", "Si", "Si", "Si", "Si", "Si", "Si", "Si", "Si", "Si", "Si", "Si", "Si", "Au", "Au", "Au", "Cu", "Au", "Au", "Au", "Au", "Au", "Au", "Au", "Cu", "Au", "Au", "Au", "Au", "Au", "Au", "Au", "Au", "Au", "Cu", "Cu", "Cu", "Cu", "Cu", "Cu", "Au", "Au", "Au", "Au", "Au", "Au", "Au", "Au", "Au", "Cu", "Cu", "Cu", "Au", "Au", "Au", "Au", "Au", "Au", "Au", "Au", "Au"], "cartesian_positions_angstrom": [[-6.821, 0.379, -16.144], [-4.719, 5.97, -16.078], [-3.816, 0.928, -16.133], [-8.713, 2.685, -16.139], [-0.972, 1.487, -16.056], [-2.876, 3.724, -16.01], [-1.857, 6.612, -16.072], [-4.749, -2.018, -16.069], [-7.663, -2.35, -16.024], [-1.878, -1.283, -16.087], [-5.854, -4.629, -16.046], [-5.744, 3.213, -15.87], [-5.471, 0.979, -14.275], [-4.277, 4.693, -13.947], [-6.3, 6.189, -13.813], [-6.294, -1.291, -13.773], [-7.571, -4.057, -13.804], [-0.567, -0.091, -13.728], [-1.609, 5.022, -13.716], [-7.55, 2.084, -13.747], [-3.507, 2.282, -13.646], [-3.391, -0.662, -13.606], [-3.418, 7.196, -13.696], [-1.901, -1.116, -11.542], [-5.752, 5.573, -11.536], [-1.894, 5.535, -11.406], [-7.684, -4.437, -11.451], [-5.793, -1.13, -11.407], [-7.67, 2.216, -11.392], [-3.814, 2.242, -11.3], [-3.838, 6.66, -10.673], [-3.84, -0.023, -10.642], [-1.915, 10.0, -10.658], [-5.746, -3.356, -10.627], [-5.766, 3.373, -10.636], [-7.689, 0.008, -10.586], [-1.879, 3.33, -10.557], [-3.84, 6.671, -8.282], [-3.841, -0.016, -8.261], [-1.934, 9.991, -8.272], [-5.759, -3.338, -8.255], [-5.766, 3.352, -8.263], [-7.688, 0.003, -8.23], [-1.907, 3.334, -8.209], [-5.757, 1.121, -7.472], [-7.7, 4.437, -7.466], [-3.839, -2.23, -7.461], [-1.924, 7.775, -7.463], [-3.84, 4.454, -7.464], [-1.924, 1.103, -7.458], [-7.673, -2.219, -7.449], [-7.693, -2.221, -5.104], [-1.923, 7.773, -5.104], [-5.77, 1.11, -5.104], [-7.693, 4.442, -5.104], [-1.923, 1.11, -5.104], [-3.846, 4.442, -5.104], [-3.846, -2.221, -5.104], [-5.77, -1.11, -4.318], [-7.693, 2.221, -4.318], [-3.846, 2.221, -4.318], [-5.77, 5.552, -4.318], [-7.693, -4.442, -4.318], [-1.923, 5.552, -4.318], [-1.923, -1.11, -4.318], [-5.77, -1.11, -1.963], [-7.693, 2.221, -1.963], [-3.846, 2.221, -1.963], [-5.77, 5.552, -1.963], [-7.693, -4.442, -1.963], [-1.923, 5.552, -1.963], [-1.923, -1.11, -1.963], [-3.846, 0.0, -1.178], [-5.77, 3.331, -1.178], [-1.923, 3.331, -1.178], [-3.846, 6.662, -1.178], [-5.77, -3.331, -1.178], [-7.693, 0.0, -1.178], [-1.923, 9.993, -1.178], [-3.846, 0.0, 1.178], [-5.77, 3.331, 1.178], [-1.923, 3.331, 1.178], [-3.846, 6.662, 1.178], [-5.77, -3.331, 1.178], [-7.693, 0.0, 1.178], [-1.923, 9.993, 1.178], [-1.923, 1.11, 1.963], [-3.846, 4.442, 1.963], [-7.693, -2.221, 1.963], [-1.923, 7.773, 1.963], [-3.846, -2.221, 1.963], [-5.77, 1.11, 1.963], [-7.693, 4.442, 1.963], [-1.923, 1.11, 4.318], [-3.846, 4.442, 4.318], [-7.693, -2.221, 4.318], [-1.923, 7.773, 4.318], [-3.846, -2.221, 4.318], [-5.77, 1.11, 4.318], [-7.693, 4.442, 4.318], [-7.693, -4.442, 5.104], [-1.923, 5.552, 5.104], [-5.77, -1.11, 5.104], [-7.693, 2.221, 5.104], [-1.923, -1.11, 5.104], [-3.846, 2.221, 5.104], [-5.77, 5.552, 5.104], [-7.701, -4.451, 7.459], [-1.924, 5.551, 7.458], [-3.858, 2.226, 7.46], [-5.776, -1.106, 7.464], [-1.92, -1.118, 7.466], [-5.786, 5.546, 7.467], [-7.697, 2.218, 7.472], [-3.842, 0.005, 8.231], [-1.928, 3.33, 8.236], [-5.791, -3.328, 8.246], [-3.853, 6.644, 8.241], [-7.702, -0.002, 8.266], [-9.616, 3.329, 8.269], [-5.78, 3.327, 8.276], [-3.831, -0.0, 10.588], [-1.933, 3.323, 10.606], [-5.804, -3.313, 10.611], [-3.867, 6.624, 10.605], [-7.713, -0.001, 10.654], [-9.616, 3.329, 10.659], [-5.789, 3.311, 10.668], [-3.856, -2.224, 11.359], [-5.754, 1.072, 11.454], [-1.925, 1.131, 11.456], [-1.969, 7.754, 11.452], [-3.836, 4.402, 11.469], [-7.741, -2.23, 11.48], [-7.699, 4.476, 11.479], [-7.71, -5.631, 13.475], [-8.468, -0.606, 13.494], [-4.734, 2.939, 13.504], [-1.828, 3.38, 13.37], [-3.657, 5.506, 13.707], [-2.796, 0.756, 13.727], [-6.783, -2.842, 13.713], [-3.801, -2.195, 13.711], [-5.696, 0.334, 13.777], [-2.582, 8.178, 13.779], [-6.916, 4.877, 13.791], [-7.62, 2.242, 13.909], [-1.419, 1.748, 15.949], [-3.443, 3.822, 15.946], [-8.322, -2.139, 15.951], [-2.427, -1.055, 15.934], [-5.429, -1.576, 15.946], [-5.404, 6.05, 15.947], [-7.41, 0.546, 16.003], [-6.236, 3.261, 16.009], [-9.205, 2.917, 15.978], [-4.341, 1.119, 16.004], [-2.556, 6.628, 15.995], [-6.346, -4.322, 16.016], [-5.042, 4.46, 18.199], [-1.214, 0.044, 18.19], [-6.95, -1.083, 18.213], [-4.117, 7.248, 18.192], [-2.202, 5.02, 18.198], [-8.974, 1.212, 18.201], [-7.91, -3.792, 18.23], [-7.897, 3.94, 18.199], [-5.033, -3.28, 18.222], [-6.047, 1.62, 18.253], [-4.084, -0.536, 18.202], [-3.09, 2.213, 18.202], [-7.652, 2.258, 20.447], [-3.773, -2.158, 20.476], [-1.859, 3.378, 20.419], [-6.665, 4.974, 20.457], [-4.71, 2.8, 20.406], [-3.767, 5.588, 20.427], [-2.786, 0.571, 20.45], [-2.832, 8.357, 20.49], [-7.627, -5.53, 20.413], [-8.552, -0.477, 20.358], [-6.608, -2.712, 20.484], [-5.65, 0.012, 20.53]]}, "structure_relaxed_in_r2scan": {"lattice_angstrom": [[-1.923, 9.993, 0.0], [-7.693, -6.662, 0.0], [0.369, -4.817, 38.638]], "species": ["Cu", "Cu", "Au", "Au", "Cu", "Au", "Au", "Au", "Au", "Au", "Au", "Au", "Si", "Cu", "Au", "Au", "Au", "Au", "Au", "Au", "Au", "Au", "Au", "Si", "Si", "Si", "Si", "Si", "Si", "Si", "Si", "Si", "Si", "Si", "Si", "Si", "Si", "Si", "Si", "Si", "Si", "Si", "Si", "Si", "Si", "Si", "Si", "Si", "Si", "Si", "Si", "Si", "Si", "Si", "Si", "Si", "Si", "Si", "Si", "Si", "Si", "Si", "Si", "Si", "Si", "Si", "Si", "Si", "Si", "Si", "Si", "Si", "Si", "Si", "Si", "Si", "Si", "Si", "Si", "Si", "Si", "Si", "Si", "Si", "Si", "Si", "Si", "Si", "Si", "Si", "Si", "Si", "Si", "Si", "Si", "Si", "Si", "Si", "Si", "Si", "Si", "Si", "Si", "Si", "Si", "Si", "Si", "Si", "Si", "Si", "Si", "Si", "Si", "Si", "Si", "Si", "Si", "Si", "Si", "Si", "Si", "Si", "Si", "Si", "Si", "Si", "Si", "Si", "Si", "Si", "Si", "Si", "Si", "Si", "Si", "Au", "Au", "Au", "Cu", "Au", "Au", "Au", "Au", "Au", "Au", "Au", "Cu", "Au", "Au", "Au", "Au", "Au", "Au", "Au", "Au", "Au", "Cu", "Cu", "Cu", "Cu", "Cu", "Cu", "Au", "Au", "Au", "Au", "Au", "Au", "Au", "Au", "Au", "Cu", "Cu", "Cu", "Au", "Au", "Au", "Au", "Au", "Au", "Au", "Au", "Au"], "cartesian_positions_angstrom": [[-6.872, 0.387, -16.09], [-4.719, 5.988, -16.051], [-3.762, 0.968, -16.109], [-8.726, 2.679, -16.135], [-0.965, 1.512, -16.039], [-2.859, 3.726, -15.974], [-1.885, 6.614, -16.022], [-4.745, -2.041, -16.042], [-7.646, -2.342, -16.009], [-1.89, -1.268, -16.046], [-5.849, -4.639, -15.995], [-5.717, 3.278, -15.786], [-5.457, 0.933, -14.278], [-4.253, 4.71, -13.926], [-6.288, 6.206, -13.787], [-6.282, -1.336, -13.737], [-7.575, -4.042, -13.785], [-0.533, -0.086, -13.712], [-1.594, 4.999, -13.683], [-7.538, 2.032, -13.758], [-3.511, 2.267, -13.641], [-3.374, -0.658, -13.589], [-3.391, 7.212, -13.662], [-1.918, -1.122, -11.527], [-5.766, 5.573, -11.51], [-1.908, 5.538, -11.379], [-7.698, -4.436, -11.431], [-5.82, -1.132, -11.365], [-7.683, 2.215, -11.398], [-3.824, 2.239, -11.298], [-3.851, 6.66, -10.668], [-3.856, -0.024, -10.639], [-1.93, 9.993, -10.672], [-5.76, -3.357, -10.617], [-5.778, 3.365, -10.652], [-7.708, 0.016, -10.58], [-1.894, 3.327, -10.558], [-3.843, 6.668, -8.275], [-3.849, -0.016, -8.258], [-1.935, 9.991, -8.277], [-5.764, -3.343, -8.248], [-5.771, 3.351, -8.274], [-7.696, 0.008, -8.227], [-1.912, 3.333, -8.209], [-5.764, 1.123, -7.477], [-7.701, 4.432, -7.47], [-3.842, -2.23, -7.466], [-1.93, 7.78, -7.467], [-3.847, 4.451, -7.47], [-1.927, 1.1, -7.465], [-7.678, -2.218, -7.456], [-7.693, -2.221, -5.104], [-1.923, 7.773, -5.104], [-5.77, 1.11, -5.104], [-7.693, 4.442, -5.104], [-1.923, 1.11, -5.104], [-3.846, 4.442, -5.104], [-3.846, -2.221, -5.104], [-5.77, -1.11, -4.318], [-7.693, 2.221, -4.318], [-3.846, 2.221, -4.318], [-5.77, 5.552, -4.318], [-7.693, -4.442, -4.318], [-1.923, 5.552, -4.318], [-1.923, -1.11, -4.318], [-5.77, -1.11, -1.963], [-7.693, 2.221, -1.963], [-3.846, 2.221, -1.963], [-5.77, 5.552, -1.963], [-7.693, -4.442, -1.963], [-1.923, 5.552, -1.963], [-1.923, -1.11, -1.963], [-3.846, 0.0, -1.178], [-5.77, 3.331, -1.178], [-1.923, 3.331, -1.178], [-3.846, 6.662, -1.178], [-5.77, -3.331, -1.178], [-7.693, 0.0, -1.178], [-1.923, 9.993, -1.178], [-3.846, 0.0, 1.178], [-5.77, 3.331, 1.178], [-1.923, 3.331, 1.178], [-3.846, 6.662, 1.178], [-5.77, -3.331, 1.178], [-7.693, 0.0, 1.178], [-1.923, 9.993, 1.178], [-1.923, 1.11, 1.963], [-3.846, 4.442, 1.963], [-7.693, -2.221, 1.963], [-1.923, 7.773, 1.963], [-3.846, -2.221, 1.963], [-5.77, 1.11, 1.963], [-7.693, 4.442, 1.963], [-1.923, 1.11, 4.318], [-3.846, 4.442, 4.318], [-7.693, -2.221, 4.318], [-1.923, 7.773, 4.318], [-3.846, -2.221, 4.318], [-5.77, 1.11, 4.318], [-7.693, 4.442, 4.318], [-7.693, -4.442, 5.104], [-1.923, 5.552, 5.104], [-5.77, -1.11, 5.104], [-7.693, 2.221, 5.104], [-1.923, -1.11, 5.104], [-3.846, 2.221, 5.104], [-5.77, 5.552, 5.104], [-7.703, -4.445, 7.464], [-1.929, 5.548, 7.464], [-3.856, 2.226, 7.468], [-5.783, -1.108, 7.467], [-1.924, -1.115, 7.468], [-5.785, 5.542, 7.472], [-7.7, 2.218, 7.476], [-3.849, 0.002, 8.231], [-1.928, 3.331, 8.252], [-5.788, -3.329, 8.247], [-3.856, 6.648, 8.243], [-7.708, -0.003, 8.268], [-9.619, 3.331, 8.265], [-5.78, 3.322, 8.28], [-3.845, 0.011, 10.587], [-1.938, 3.334, 10.63], [-5.802, -3.316, 10.614], [-3.863, 6.64, 10.606], [-7.725, 0.009, 10.66], [-9.617, 3.344, 10.65], [-5.791, 3.315, 10.676], [-3.859, -2.215, 11.353], [-5.764, 1.075, 11.451], [-1.933, 1.13, 11.425], [-1.973, 7.776, 11.45], [-3.846, 4.417, 11.463], [-7.738, -2.216, 11.472], [-7.702, 4.481, 11.475], [-7.715, -5.639, 13.485], [-8.446, -0.615, 13.515], [-4.721, 2.968, 13.516], [-1.801, 3.375, 13.388], [-3.63, 5.525, 13.69], [-2.791, 0.794, 13.699], [-6.768, -2.86, 13.687], [-3.812, -2.185, 13.71], [-5.673, 0.348, 13.782], [-2.557, 8.166, 13.79], [-6.931, 4.871, 13.798], [-7.609, 2.222, 13.898], [-1.41, 1.741, 15.949], [-3.43, 3.8, 15.927], [-8.307, -2.145, 15.932], [-2.406, -1.037, 15.916], [-5.425, -1.56, 15.934], [-5.399, 6.031, 15.937], [-7.418, 0.539, 15.997], [-6.229, 3.254, 16.011], [-9.186, 2.94, 15.956], [-4.313, 1.107, 16.001], [-2.57, 6.606, 15.996], [-6.33, -4.306, 16.028], [-5.029, 4.448, 18.168], [-1.207, 0.044, 18.169], [-6.94, -1.085, 18.193], [-4.113, 7.254, 18.15], [-2.196, 5.022, 18.161], [-8.983, 1.22, 18.167], [-7.892, -3.782, 18.202], [-7.882, 3.929, 18.188], [-5.021, -3.288, 18.201], [-6.051, 1.6, 18.226], [-4.082, -0.55, 18.184], [-3.074, 2.202, 18.173], [-7.666, 2.25, 20.388], [-3.771, -2.184, 20.421], [-1.856, 3.36, 20.364], [-6.663, 4.955, 20.435], [-4.699, 2.79, 20.347], [-3.766, 5.57, 20.355], [-2.784, 0.566, 20.402], [-2.832, 8.359, 20.426], [-7.631, -5.516, 20.36], [-8.555, -0.472, 20.307], [-6.577, -2.697, 20.453], [-5.647, -0.001, 20.481]]}}, {"contact_face": "(111)", "contact_strains_percent": [3.6, 3.6], "area_angstrom2": 89.7, "formula": "Au55Cu17Si112", "electron_barrier_eV": 0.68, "hole_barrier_eV": 0.44, "interface_energy_J_per_m2": 0.52, "k_mesh": [4, 4, 1], "largest_force_eV_per_angstrom": 0.035, "relaxation_settled": true, "thickest_mixed_layer_angstrom": 0.0, "contact_atoms": 72, "contact_atoms_over_3.6_angstrom_from_the_semiconductors": 48, "structure_from_the_learned_potential": {"lattice_angstrom": [[-1.923, 9.993, 0.0], [-7.693, -6.662, 0.0], [3.922, 1.943, 38.609]], "species": ["Cu", "Au", "Cu", "Cu", "Au", "Au", "Au", "Au", "Au", "Au", "Au", "Au", "Cu", "Au", "Au", "Au", "Au", "Au", "Au", "Au", "Au", "Au", "Cu", "Au", "Si", "Si", "Si", "Si", "Si", "Si", "Si", "Si", "Si", "Si", "Si", "Si", "Si", "Si", "Si", "Si", "Si", "Si", "Si", "Si", "Si", "Si", "Si", "Si", "Si", "Si", "Si", "Si", "Si", "Si", "Si", "Si", "Si", "Si", "Si", "Si", "Si", "Si", "Si", "Si", "Si", "Si", "Si", "Si", "Si", "Si", "Si", "Si", "Si", "Si", "Si", "Si", "Si", "Si", "Si", "Si", "Si", "Si", "Si", "Si", "Si", "Si", "Si", "Si", "Si", "Si", "Si", "Si", "Si", "Si", "Si", "Si", "Si", "Si", "Si", "Si", "Si", "Si", "Si", "Si", "Si", "Si", "Si", "Si", "Si", "Si", "Si", "Si", "Si", "Si", "Si", "Si", "Si", "Si", "Si", "Si", "Si", "Si", "Si", "Si", "Si", "Si", "Si", "Si", "Si", "Si", "Si", "Si", "Si", "Si", "Si", "Si", "Au", "Au", "Au", "Au", "Au", "Cu", "Au", "Cu", "Cu", "Au", "Au", "Au", "Au", "Au", "Au", "Au", "Au", "Au", "Au", "Au", "Au", "Cu", "Cu", "Cu", "Cu", "Cu", "Cu", "Au", "Au", "Au", "Au", "Au", "Au", "Au", "Au", "Au", "Cu", "Cu", "Cu", "Au", "Au", "Au", "Au", "Au", "Au", "Au", "Au", "Au"], "cartesian_positions_angstrom": [[-6.608, -1.982, -16.002], [-7.5, -4.816, -16.064], [-2.553, 9.094, -15.997], [-4.618, 3.699, -15.955], [-6.58, 5.945, -16.033], [-8.382, 0.24, -15.994], [-3.683, -1.391, -15.989], [-1.771, 4.022, -15.987], [-7.363, 3.053, -16.0], [-3.673, 6.418, -15.956], [-5.49, 0.9, -15.895], [-2.579, 1.224, -15.922], [-7.77, 4.738, -13.904], [-2.007, -1.662, -13.77], [-3.194, 2.883, -13.766], [-6.788, -0.408, -13.721], [-7.654, -3.201, -13.741], [-2.062, 5.687, -13.717], [-8.683, 1.926, -13.735], [-5.118, 5.344, -13.727], [-4.872, -2.389, -13.614], [-0.842, 0.852, -13.572], [-4.087, 0.335, -13.44], [-5.972, 2.539, -13.514], [-5.723, -1.108, -11.507], [-3.855, 2.214, -11.494], [-7.705, -4.409, -11.495], [-7.697, 2.199, -11.456], [-1.911, -1.101, -11.428], [-5.72, 5.536, -11.403], [-1.919, 5.556, -11.361], [-5.749, -3.34, -10.666], [-3.83, 0.007, -10.647], [-9.604, 3.358, -10.643], [-7.66, -0.015, -10.62], [-1.932, 3.322, -10.615], [-5.766, 3.31, -10.623], [-3.829, 6.679, -10.571], [-5.765, -3.328, -8.279], [-3.847, 0.01, -8.261], [-9.606, 3.346, -8.263], [-7.672, -0.006, -8.25], [-1.925, 3.326, -8.249], [-5.77, 3.326, -8.249], [-3.839, 6.674, -8.219], [-7.686, 4.45, -7.465], [-7.688, -2.226, -7.467], [-1.905, 7.784, -7.466], [-3.85, -2.214, -7.465], [-1.919, 1.109, -7.464], [-3.846, 4.442, -7.461], [-5.764, 1.113, -7.456], [-7.693, -2.221, -5.104], [-1.923, 7.773, -5.104], [-5.77, 1.11, -5.104], [-7.693, 4.442, -5.104], [-1.923, 1.11, -5.104], [-3.846, 4.442, -5.104], [-3.846, -2.221, -5.104], [-5.77, -1.11, -4.318], [-7.693, 2.221, -4.318], [-3.846, 2.221, -4.318], [-5.77, 5.552, -4.318], [-7.693, -4.442, -4.318], [-1.923, 5.552, -4.318], [-1.923, -1.11, -4.318], [-5.77, -1.11, -1.963], [-7.693, 2.221, -1.963], [-3.846, 2.221, -1.963], [-5.77, 5.552, -1.963], [-7.693, -4.442, -1.963], [-1.923, 5.552, -1.963], [-1.923, -1.11, -1.963], [-3.846, 0.0, -1.178], [-5.77, 3.331, -1.178], [-1.923, 3.331, -1.178], [-3.846, 6.662, -1.178], [-5.77, -3.331, -1.178], [-7.693, 0.0, -1.178], [-1.923, 9.993, -1.178], [-3.846, 0.0, 1.178], [-5.77, 3.331, 1.178], [-1.923, 3.331, 1.178], [-3.846, 6.662, 1.178], [-5.77, -3.331, 1.178], [-7.693, 0.0, 1.178], [-1.923, 9.993, 1.178], [-1.923, 1.11, 1.963], [-3.846, 4.442, 1.963], [-7.693, -2.221, 1.963], [-1.923, 7.773, 1.963], [-3.846, -2.221, 1.963], [-5.77, 1.11, 1.963], [-7.693, 4.442, 1.963], [-1.923, 1.11, 4.318], [-3.846, 4.442, 4.318], [-7.693, -2.221, 4.318], [-1.923, 7.773, 4.318], [-3.846, -2.221, 4.318], [-5.77, 1.11, 4.318], [-7.693, 4.442, 4.318], [-7.693, -4.442, 5.104], [-1.923, 5.552, 5.104], [-5.77, -1.11, 5.104], [-7.693, 2.221, 5.104], [-1.923, -1.11, 5.104], [-3.846, 2.221, 5.104], [-5.77, 5.552, 5.104], [-5.776, -1.112, 7.458], [-3.856, 2.22, 7.458], [-7.703, 2.217, 7.458], [-1.934, -1.119, 7.465], [-5.768, 5.55, 7.465], [-1.935, 5.556, 7.465], [-7.7, -4.443, 7.489], [-5.78, 3.324, 8.245], [-3.858, 0.001, 8.244], [-7.696, -0.001, 8.244], [-5.758, -3.327, 8.262], [-1.946, 3.339, 8.26], [-1.934, 9.972, 8.264], [-3.854, 6.66, 8.276], [-7.713, 0.002, 10.614], [-5.769, 3.331, 10.614], [-3.86, -0.016, 10.614], [-5.748, -3.322, 10.638], [-1.964, 3.348, 10.637], [-1.939, 9.95, 10.64], [-3.857, 6.657, 10.655], [-1.938, 1.114, 11.379], [-7.696, -2.228, 11.38], [-7.711, 4.428, 11.38], [-5.782, 1.106, 11.439], [-3.829, -2.199, 11.529], [-3.895, 4.449, 11.531], [-1.926, 7.726, 11.534], [-6.962, -0.065, 13.52], [-4.193, 0.686, 13.531], [-6.23, 2.7, 13.535], [-2.115, 6.379, 13.689], [-4.976, 5.27, 13.687], [-5.075, -2.566, 13.65], [-2.582, -1.672, 13.686], [-2.971, 3.552, 13.664], [-9.316, 2.317, 13.66], [-7.904, -2.688, 13.715], [-1.445, 1.171, 13.714], [-6.09, -5.153, 13.714], [-5.458, -0.6, 15.846], [-7.438, 1.635, 15.847], [-4.501, 2.244, 15.848], [-1.571, 2.85, 15.937], [-7.489, -6.108, 15.932], [-6.386, -3.429, 15.936], [-2.763, 7.906, 15.951], [-3.574, -3.0, 15.938], [-3.339, 5.072, 15.957], [-8.284, -1.055, 15.91], [-2.691, 0.028, 15.897], [-6.402, 4.327, 15.899], [-5.804, 1.087, 18.063], [-7.721, -4.442, 18.201], [-3.864, 6.655, 18.161], [-2.934, 1.659, 18.131], [-3.886, -1.141, 18.083], [-0.994, -0.498, 18.23], [-4.838, -3.936, 18.219], [-7.706, 3.297, 18.116], [-4.802, 3.865, 18.093], [-8.7, 0.562, 18.098], [-1.9, 4.411, 18.248], [-6.745, -1.682, 18.138], [-8.99, 2.23, 20.38], [-3.209, 3.311, 20.421], [-5.175, -2.266, 20.383], [-6.091, 2.73, 20.366], [-7.089, 0.018, 20.37], [-4.242, 0.502, 20.366], [-7.962, -2.76, 20.464], [-1.389, 1.173, 20.435], [-6.119, -5.08, 20.392], [-2.343, -1.682, 20.344], [-5.079, 5.455, 20.361], [-2.238, 6.174, 20.378]]}, "structure_relaxed_in_r2scan": {"lattice_angstrom": [[-1.923, 9.993, 0.0], [-7.693, -6.662, 0.0], [3.961, 1.976, 38.464]], "species": ["Cu", "Au", "Cu", "Cu", "Au", "Au", "Au", "Au", "Au", "Au", "Au", "Au", "Cu", "Au", "Au", "Au", "Au", "Au", "Au", "Au", "Au", "Au", "Cu", "Au", "Si", "Si", "Si", "Si", "Si", "Si", "Si", "Si", "Si", "Si", "Si", "Si", "Si", "Si", "Si", "Si", "Si", "Si", "Si", "Si", "Si", "Si", "Si", "Si", "Si", "Si", "Si", "Si", "Si", "Si", "Si", "Si", "Si", "Si", "Si", "Si", "Si", "Si", "Si", "Si", "Si", "Si", "Si", "Si", "Si", "Si", "Si", "Si", "Si", "Si", "Si", "Si", "Si", "Si", "Si", "Si", "Si", "Si", "Si", "Si", "Si", "Si", "Si", "Si", "Si", "Si", "Si", "Si", "Si", "Si", "Si", "Si", "Si", "Si", "Si", "Si", "Si", "Si", "Si", "Si", "Si", "Si", "Si", "Si", "Si", "Si", "Si", "Si", "Si", "Si", "Si", "Si", "Si", "Si", "Si", "Si", "Si", "Si", "Si", "Si", "Si", "Si", "Si", "Si", "Si", "Si", "Si", "Si", "Si", "Si", "Si", "Si", "Au", "Au", "Au", "Au", "Au", "Cu", "Au", "Cu", "Cu", "Au", "Au", "Au", "Au", "Au", "Au", "Au", "Au", "Au", "Au", "Au", "Au", "Cu", "Cu", "Cu", "Cu", "Cu", "Cu", "Au", "Au", "Au", "Au", "Au", "Au", "Au", "Au", "Au", "Cu", "Cu", "Cu", "Au", "Au", "Au", "Au", "Au", "Au", "Au", "Au", "Au"], "cartesian_positions_angstrom": [[-6.646, -2.001, -15.987], [-7.514, -4.856, -15.99], [-2.537, 9.065, -15.98], [-4.642, 3.713, -15.954], [-6.609, 5.955, -15.964], [-8.351, 0.203, -15.989], [-3.725, -1.412, -15.989], [-1.835, 3.943, -15.976], [-7.381, 3.046, -15.914], [-3.682, 6.453, -15.927], [-5.468, 0.954, -15.825], [-2.567, 1.149, -15.82], [-7.736, 4.753, -13.854], [-2.032, -1.601, -13.757], [-3.285, 2.91, -13.743], [-6.796, -0.427, -13.698], [-7.639, -3.169, -13.724], [-2.057, 5.636, -13.724], [-8.746, 1.818, -13.696], [-5.081, 5.336, -13.704], [-4.817, -2.354, -13.582], [-0.798, 0.866, -13.495], [-4.115, 0.364, -13.416], [-6.055, 2.521, -13.443], [-5.742, -1.112, -11.489], [-3.858, 2.234, -11.458], [-7.705, -4.396, -11.484], [-7.719, 2.198, -11.431], [-1.913, -1.096, -11.404], [-5.74, 5.523, -11.393], [-1.931, 5.563, -11.357], [-5.754, -3.339, -10.66], [-3.845, 0.014, -10.66], [-9.609, 3.368, -10.628], [-7.672, -0.013, -10.613], [-1.931, 3.33, -10.614], [-5.782, 3.306, -10.608], [-3.849, 6.677, -10.581], [-5.766, -3.326, -8.274], [-3.851, 0.015, -8.27], [-9.615, 3.349, -8.252], [-7.684, -0.002, -8.245], [-1.925, 3.333, -8.248], [-5.774, 3.324, -8.237], [-3.846, 6.676, -8.226], [-7.69, 4.451, -7.467], [-7.688, -2.223, -7.467], [-1.914, 7.784, -7.467], [-3.853, -2.207, -7.471], [-1.927, 1.114, -7.466], [-3.848, 4.444, -7.464], [-5.768, 1.109, -7.458], [-7.693, -2.221, -5.104], [-1.923, 7.773, -5.104], [-5.77, 1.11, -5.104], [-7.693, 4.442, -5.104], [-1.923, 1.11, -5.104], [-3.846, 4.442, -5.104], [-3.846, -2.221, -5.104], [-5.77, -1.11, -4.318], [-7.693, 2.221, -4.318], [-3.846, 2.221, -4.318], [-5.77, 5.552, -4.318], [-7.693, -4.442, -4.318], [-1.923, 5.552, -4.318], [-1.923, -1.11, -4.318], [-5.77, -1.11, -1.963], [-7.693, 2.221, -1.963], [-3.846, 2.221, -1.963], [-5.77, 5.552, -1.963], [-7.693, -4.442, -1.963], [-1.923, 5.552, -1.963], [-1.923, -1.11, -1.963], [-3.846, 0.0, -1.178], [-5.77, 3.331, -1.178], [-1.923, 3.331, -1.178], [-3.846, 6.662, -1.178], [-5.77, -3.331, -1.178], [-7.693, 0.0, -1.178], [-1.923, 9.993, -1.178], [-3.846, 0.0, 1.178], [-5.77, 3.331, 1.178], [-1.923, 3.331, 1.178], [-3.846, 6.662, 1.178], [-5.77, -3.331, 1.178], [-7.693, 0.0, 1.178], [-1.923, 9.993, 1.178], [-1.923, 1.11, 1.963], [-3.846, 4.442, 1.963], [-7.693, -2.221, 1.963], [-1.923, 7.773, 1.963], [-3.846, -2.221, 1.963], [-5.77, 1.11, 1.963], [-7.693, 4.442, 1.963], [-1.923, 1.11, 4.318], [-3.846, 4.442, 4.318], [-7.693, -2.221, 4.318], [-1.923, 7.773, 4.318], [-3.846, -2.221, 4.318], [-5.77, 1.11, 4.318], [-7.693, 4.442, 4.318], [-7.693, -4.442, 5.104], [-1.923, 5.552, 5.104], [-5.77, -1.11, 5.104], [-7.693, 2.221, 5.104], [-1.923, -1.11, 5.104], [-3.846, 2.221, 5.104], [-5.77, 5.552, 5.104], [-5.774, -1.122, 7.46], [-3.85, 2.214, 7.458], [-7.698, 2.21, 7.462], [-1.928, -1.125, 7.467], [-5.772, 5.544, 7.467], [-1.932, 5.544, 7.466], [-7.698, -4.452, 7.5], [-5.774, 3.316, 8.235], [-3.854, -0.007, 8.23], [-7.694, -0.012, 8.235], [-5.759, -3.333, 8.275], [-1.943, 3.331, 8.27], [-1.928, 9.962, 8.274], [-3.852, 6.649, 8.264], [-7.71, -0.013, 10.605], [-5.774, 3.321, 10.602], [-3.859, -0.02, 10.594], [-5.736, -3.324, 10.662], [-1.978, 3.344, 10.656], [-1.94, 9.932, 10.662], [-3.861, 6.642, 10.636], [-1.944, 1.102, 11.377], [-7.698, -2.239, 11.379], [-7.708, 4.417, 11.379], [-5.78, 1.095, 11.402], [-3.803, -2.189, 11.511], [-3.921, 4.446, 11.524], [-1.928, 7.687, 11.513], [-6.852, -0.19, 13.437], [-4.174, 0.805, 13.469], [-6.384, 2.635, 13.452], [-2.057, 6.46, 13.69], [-4.993, 5.182, 13.684], [-5.119, -2.556, 13.62], [-2.636, -1.634, 13.662], [-2.966, 3.532, 13.664], [-9.305, 2.385, 13.609], [-7.946, -2.712, 13.717], [-1.433, 1.175, 13.715], [-6.088, -5.131, 13.718], [-5.42, -0.586, 15.802], [-7.447, 1.588, 15.798], [-4.528, 2.277, 15.794], [-1.583, 2.852, 15.951], [-7.475, -6.085, 15.937], [-6.403, -3.415, 15.94], [-2.861, 8.011, 15.897], [-3.595, -3.108, 15.857], [-3.216, 5.155, 15.909], [-8.203, -1.062, 15.883], [-2.714, 0.101, 15.874], [-6.465, 4.277, 15.876], [-5.798, 1.074, 18.017], [-7.708, -4.417, 18.175], [-3.877, 6.677, 18.093], [-2.992, 1.682, 18.09], [-3.845, -1.182, 17.984], [-0.986, -0.446, 18.213], [-4.816, -3.941, 18.183], [-7.678, 3.255, 18.068], [-4.775, 3.933, 17.992], [-8.775, 0.558, 17.992], [-1.88, 4.408, 18.252], [-6.71, -1.648, 18.095], [-8.977, 2.242, 20.289], [-3.187, 3.344, 20.348], [-5.142, -2.289, 20.3], [-6.027, 2.744, 20.264], [-7.116, 0.093, 20.258], [-4.268, 0.442, 20.27], [-7.869, -2.728, 20.405], [-1.436, 1.245, 20.367], [-6.096, -5.092, 20.31], [-2.352, -1.679, 20.272], [-5.024, 5.45, 20.298], [-2.229, 6.231, 20.32]]}}, {"contact_face": "(110)", "contact_strains_percent": [4.9, -6.0], "area_angstrom2": 89.7, "formula": "Au54Cu18Si102", "electron_barrier_eV": 0.74, "hole_barrier_eV": 0.38, "interface_energy_J_per_m2": 0.46, "rough_electron_barriers_at_the_semiconductors_upper_and_lower_faces_from_the_field_in_its_middle_eV": [0.8, 0.68], "depth_of_the_deepest_atom_whose_bonding_differs_from_the_bulks_angstrom": 3.9, "k_mesh": [4, 2, 1], "largest_force_eV_per_angstrom": 0.05, "relaxation_settled": true, "thickest_mixed_layer_angstrom": 2.0, "contact_atoms": 72, "contact_atoms_over_3.6_angstrom_from_the_semiconductors": 40, "structure_from_the_learned_potential": {"lattice_angstrom": [[0.0, 6.662, 0.0], [-13.463, -3.331, 0.0], [5.969, 1.528, 36.193]], "species": ["Au", "Au", "Au", "Au", "Au", "Au", "Cu", "Au", "Cu", "Au", "Cu", "Cu", "Au", "Au", "Au", "Au", "Au", "Au", "Au", "Au", "Au", "Au", "Si", "Si", "Si", "Si", "Si", "Si", "Si", "Si", "Si", "Si", "Si", "Si", "Si", "Si", "Si", "Si", "Si", "Si", "Si", "Si", "Si", "Si", "Si", "Si", "Si", "Si", "Si", "Si", "Si", "Si", "Si", "Si", "Si", "Si", "Si", "Si", "Si", "Si", "Si", "Si", "Si", "Si", "Si", "Si", "Si", "Si", "Si", "Si", "Si", "Si", "Si", "Si", "Si", "Si", "Si", "Si", "Si", "Si", "Si", "Si", "Si", "Si", "Si", "Si", "Si", "Si", "Si", "Si", "Si", "Si", "Si", "Si", "Si", "Si", "Si", "Si", "Si", "Si", "Si", "Si", "Si", "Si", "Si", "Si", "Si", "Si", "Si", "Si", "Si", "Si", "Si", "Si", "Si", "Si", "Si", "Si", "Si", "Si", "Cu", "Au", "Si", "Au", "Au", "Au", "Si", "Au", "Au", "Au", "Au", "Cu", "Si", "Si", "Au", "Au", "Au", "Cu", "Cu", "Cu", "Au", "Cu", "Au", "Au", "Au", "Au", "Au", "Au", "Au", "Au", "Cu", "Cu", "Cu", "Cu", "Au", "Au", "Au", "Au", "Au", "Au", "Au", "Au", "Au", "Au", "Au", "Au", "Cu", "Cu", "Cu", "Cu", "Au", "Au", "Au", "Au"], "cartesian_positions_angstrom": [[-7.564, 0.229, -16.143], [-0.677, 5.26, -16.206], [-5.621, 4.514, -16.252], [-12.499, -0.283, -16.078], [-10.296, -1.97, -16.023], [-1.849, 1.05, -15.992], [-8.818, 2.51, -16.212], [-2.952, 3.595, -15.45], [-10.166, 0.715, -15.159], [-5.316, 1.891, -15.419], [-3.79, -0.55, -15.334], [-12.673, -2.788, -15.107], [-8.732, -1.005, -13.761], [-12.469, 1.607, -13.818], [-0.714, 2.424, -13.768], [-5.967, -0.499, -13.827], [-1.728, 5.7, -13.704], [-7.66, 1.848, -13.812], [-3.318, 1.367, -13.529], [-10.133, 3.012, -13.751], [-11.463, -1.09, -13.348], [-4.834, 3.742, -13.266], [-9.594, -1.161, -11.458], [-11.567, 2.216, -11.554], [-13.455, -1.103, -11.441], [-5.745, -1.105, -11.474], [-1.918, 5.588, -11.365], [-3.83, 2.264, -11.337], [-7.705, 2.2, -11.461], [-11.516, 0.018, -10.664], [-13.437, -3.316, -10.621], [-7.687, -0.012, -10.642], [-9.632, 3.289, -10.656], [-5.811, 3.34, -10.624], [-1.897, 3.371, -10.587], [-3.856, 0.008, -10.593], [-11.523, 0.002, -8.273], [-13.442, -3.322, -8.255], [-7.691, -0.009, -8.265], [-9.625, 3.321, -8.275], [-1.904, 3.339, -8.228], [-3.85, 0.01, -8.232], [-5.772, 3.339, -8.244], [-13.441, 1.118, -7.462], [-9.608, 1.108, -7.467], [-11.527, -2.213, -7.462], [-5.777, 1.114, -7.462], [-7.703, 4.437, -7.467], [-1.912, 1.11, -7.46], [-3.842, 4.445, -7.46], [-7.693, 4.442, -5.104], [-3.846, 4.442, -5.104], [-5.77, 1.11, -5.104], [0.0, 4.442, -5.104], [-1.923, 1.11, -5.104], [-9.616, 1.11, -5.104], [-11.539, -2.221, -5.104], [-5.77, -1.11, -4.318], [-1.923, 5.552, -4.318], [-3.846, 2.221, -4.318], [-11.539, 2.221, -4.318], [0.0, 2.221, -4.318], [-7.693, 2.221, -4.318], [-9.616, -1.11, -4.318], [-5.77, -1.11, -1.963], [-1.923, 5.552, -1.963], [-3.846, 2.221, -1.963], [-11.539, 2.221, -1.963], [0.0, 2.221, -1.963], [-7.693, 2.221, -1.963], [-9.616, -1.11, -1.963], [-3.846, 0.0, -1.178], [0.0, 6.662, -1.178], [-1.923, 3.331, -1.178], [-9.616, 3.331, -1.178], [-11.539, 0.0, -1.178], [-5.77, 3.331, -1.178], [-7.693, 0.0, -1.178], [-3.846, 0.0, 1.178], [0.0, 6.662, 1.178], [-1.923, 3.331, 1.178], [-9.616, 3.331, 1.178], [-11.539, 0.0, 1.178], [-5.77, 3.331, 1.178], [-7.693, 0.0, 1.178], [-1.923, 1.11, 1.963], [-11.539, -2.221, 1.963], [0.0, 4.442, 1.963], [-7.693, 4.442, 1.963], [-9.616, 1.11, 1.963], [-3.846, 4.442, 1.963], [-5.77, 1.11, 1.963], [-1.923, 1.11, 4.318], [-11.539, -2.221, 4.318], [0.0, 4.442, 4.318], [-7.693, 4.442, 4.318], [-9.616, 1.11, 4.318], [-3.846, 4.442, 4.318], [-5.77, 1.11, 4.318], [0.0, 2.221, 5.104], [-9.616, -1.11, 5.104], [-11.539, 2.221, 5.104], [-5.77, -1.11, 5.104], [-7.693, 2.221, 5.104], [-1.923, 5.552, 5.104], [-3.846, 2.221, 5.104], [-5.741, -1.058, 7.442], [-11.547, 2.196, 7.443], [-9.61, -1.135, 7.469], [-3.812, 2.257, 7.491], [-7.697, 2.216, 7.472], [-13.454, -1.117, 7.464], [-1.911, 5.547, 7.522], [-5.77, 3.376, 8.188], [-7.686, -0.045, 8.281], [-11.526, -0.011, 8.24], [-9.647, 3.29, 8.274], [-3.83, 0.042, 8.297], [-13.441, 3.334, 8.295], [-1.875, 3.31, 8.411], [-8.155, 1.775, 9.912], [-0.866, 4.504, 10.453], [-6.074, 3.792, 10.487], [-7.603, -0.805, 10.609], [-10.364, 3.051, 10.585], [-11.596, -0.105, 10.635], [-3.897, 0.306, 10.681], [-2.205, 2.127, 10.767], [-13.232, -2.79, 10.662], [-3.8, 4.536, 11.017], [-5.985, 1.373, 11.384], [-8.046, 3.542, 11.787], [-12.242, 1.948, 11.947], [-9.786, -1.289, 11.907], [-2.154, -0.394, 12.454], [-8.869, 1.102, 12.605], [-12.313, -1.383, 12.95], [-3.832, 1.628, 12.885], [-10.483, 3.275, 13.143], [-0.55, 3.991, 12.966], [-5.577, 3.709, 13.044], [-7.267, -0.93, 13.207], [-4.637, -0.65, 14.279], [-8.104, 3.394, 14.425], [-1.417, 1.744, 14.128], [-2.955, 3.955, 14.128], [0.219, -0.374, 14.135], [-11.399, 0.979, 14.249], [-6.402, 1.358, 14.353], [-9.729, -1.098, 14.421], [-12.299, -1.385, 15.722], [-8.935, 1.155, 15.664], [-2.202, -0.523, 15.641], [-5.479, 3.764, 15.757], [-0.532, 4.009, 15.676], [-10.614, 3.19, 15.846], [-3.835, 1.628, 15.66], [-7.18, -0.814, 15.88], [-9.79, -1.18, 17.286], [-11.524, 0.864, 17.271], [-6.165, 1.545, 17.283], [-7.905, 3.564, 17.211], [0.296, -0.361, 17.042], [-1.366, 1.743, 17.088], [-3.068, 3.838, 17.213], [-4.68, -0.702, 17.27], [-10.586, 3.221, 18.544], [-7.124, -0.876, 18.581], [-0.589, 3.935, 18.482], [-3.802, 1.648, 18.558], [-12.34, -1.485, 18.564], [-8.862, 1.218, 18.33], [-2.094, -0.56, 18.547], [-5.406, 3.76, 19.065]]}, "structure_relaxed_in_r2scan": {"lattice_angstrom": [[0.0, 6.662, 0.0], [-13.463, -3.331, 0.0], [6.016, 1.536, 36.133]], "species": ["Au", "Au", "Au", "Au", "Au", "Au", "Cu", "Au", "Cu", "Au", "Cu", "Cu", "Au", "Au", "Au", "Au", "Au", "Au", "Au", "Au", "Au", "Au", "Si", "Si", "Si", "Si", "Si", "Si", "Si", "Si", "Si", "Si", "Si", "Si", "Si", "Si", "Si", "Si", "Si", "Si", "Si", "Si", "Si", "Si", "Si", "Si", "Si", "Si", "Si", "Si", "Si", "Si", "Si", "Si", "Si", "Si", "Si", "Si", "Si", "Si", "Si", "Si", "Si", "Si", "Si", "Si", "Si", "Si", "Si", "Si", "Si", "Si", "Si", "Si", "Si", "Si", "Si", "Si", "Si", "Si", "Si", "Si", "Si", "Si", "Si", "Si", "Si", "Si", "Si", "Si", "Si", "Si", "Si", "Si", "Si", "Si", "Si", "Si", "Si", "Si", "Si", "Si", "Si", "Si", "Si", "Si", "Si", "Si", "Si", "Si", "Si", "Si", "Si", "Si", "Si", "Si", "Si", "Si", "Si", "Si", "Cu", "Au", "Si", "Au", "Au", "Au", "Si", "Au", "Au", "Au", "Au", "Cu", "Si", "Si", "Au", "Au", "Au", "Cu", "Cu", "Cu", "Au", "Cu", "Au", "Au", "Au", "Au", "Au", "Au", "Au", "Au", "Cu", "Cu", "Cu", "Cu", "Au", "Au", "Au", "Au", "Au", "Au", "Au", "Au", "Au", "Au", "Au", "Au", "Cu", "Cu", "Cu", "Cu", "Au", "Au", "Au", "Au"], "cartesian_positions_angstrom": [[-7.581, 0.172, -16.106], [-0.694, 5.238, -16.188], [-5.629, 4.52, -16.226], [-12.498, -0.294, -16.059], [-10.316, -2.012, -16.001], [-1.801, 1.061, -15.92], [-8.84, 2.46, -16.232], [-2.975, 3.589, -15.416], [-10.151, 0.652, -15.158], [-5.368, 1.882, -15.388], [-3.776, -0.526, -15.368], [-12.689, -2.794, -15.091], [-8.726, -1.096, -13.729], [-12.508, 1.58, -13.758], [-0.718, 2.474, -13.703], [-5.956, -0.479, -13.797], [-1.738, 5.742, -13.692], [-7.717, 1.825, -13.801], [-3.342, 1.371, -13.507], [-10.19, 2.978, -13.737], [-11.461, -1.109, -13.337], [-4.851, 3.749, -13.256], [-9.581, -1.142, -11.42], [-11.557, 2.221, -11.522], [-13.453, -1.097, -11.396], [-5.748, -1.088, -11.443], [-1.911, 5.587, -11.349], [-3.821, 2.264, -11.307], [-7.701, 2.213, -11.447], [-11.51, 0.022, -10.651], [-13.434, -3.317, -10.622], [-7.677, 0.005, -10.628], [-9.626, 3.3, -10.65], [-5.803, 3.34, -10.632], [-1.896, 3.371, -10.579], [-3.847, 0.005, -10.593], [-11.522, 0.006, -8.259], [-13.443, -3.318, -8.256], [-7.69, -0.001, -8.256], [-9.621, 3.327, -8.267], [-1.908, 3.343, -8.224], [-3.848, 0.011, -8.228], [-5.772, 3.344, -8.243], [-13.445, 1.121, -7.466], [-9.606, 1.113, -7.468], [-11.528, -2.215, -7.466], [-5.774, 1.117, -7.466], [-7.701, 4.442, -7.47], [-1.912, 1.112, -7.465], [-3.843, 4.447, -7.462], [-7.693, 4.442, -5.104], [-3.846, 4.442, -5.104], [-5.77, 1.11, -5.104], [0.0, 4.442, -5.104], [-1.923, 1.11, -5.104], [-9.616, 1.11, -5.104], [-11.539, -2.221, -5.104], [-5.77, -1.11, -4.318], [-1.923, 5.552, -4.318], [-3.846, 2.221, -4.318], [-11.539, 2.221, -4.318], [0.0, 2.221, -4.318], [-7.693, 2.221, -4.318], [-9.616, -1.11, -4.318], [-5.77, -1.11, -1.963], [-1.923, 5.552, -1.963], [-3.846, 2.221, -1.963], [-11.539, 2.221, -1.963], [0.0, 2.221, -1.963], [-7.693, 2.221, -1.963], [-9.616, -1.11, -1.963], [-3.846, 0.0, -1.178], [0.0, 6.662, -1.178], [-1.923, 3.331, -1.178], [-9.616, 3.331, -1.178], [-11.539, 0.0, -1.178], [-5.77, 3.331, -1.178], [-7.693, 0.0, -1.178], [-3.846, 0.0, 1.178], [0.0, 6.662, 1.178], [-1.923, 3.331, 1.178], [-9.616, 3.331, 1.178], [-11.539, 0.0, 1.178], [-5.77, 3.331, 1.178], [-7.693, 0.0, 1.178], [-1.923, 1.11, 1.963], [-11.539, -2.221, 1.963], [0.0, 4.442, 1.963], [-7.693, 4.442, 1.963], [-9.616, 1.11, 1.963], [-3.846, 4.442, 1.963], [-5.77, 1.11, 1.963], [-1.923, 1.11, 4.318], [-11.539, -2.221, 4.318], [0.0, 4.442, 4.318], [-7.693, 4.442, 4.318], [-9.616, 1.11, 4.318], [-3.846, 4.442, 4.318], [-5.77, 1.11, 4.318], [0.0, 2.221, 5.104], [-9.616, -1.11, 5.104], [-11.539, 2.221, 5.104], [-5.77, -1.11, 5.104], [-7.693, 2.221, 5.104], [-1.923, 5.552, 5.104], [-3.846, 2.221, 5.104], [-5.736, -1.056, 7.447], [-11.548, 2.21, 7.451], [-9.607, -1.132, 7.479], [-3.81, 2.266, 7.491], [-7.699, 2.213, 7.475], [-13.451, -1.101, 7.465], [-1.916, 5.549, 7.516], [-5.772, 3.37, 8.176], [-7.679, -0.048, 8.274], [-11.522, 0.001, 8.23], [-9.644, 3.296, 8.261], [-3.825, 0.047, 8.289], [-13.452, 3.35, 8.272], [-1.873, 3.321, 8.395], [-8.194, 1.731, 9.907], [-0.857, 4.475, 10.483], [-6.046, 3.825, 10.476], [-7.609, -0.812, 10.624], [-10.332, 3.096, 10.583], [-11.618, -0.14, 10.622], [-3.906, 0.27, 10.68], [-2.212, 2.105, 10.688], [-13.28, -2.798, 10.641], [-3.787, 4.508, 11.012], [-5.952, 1.424, 11.308], [-7.994, 3.519, 11.76], [-12.22, 1.941, 11.869], [-9.807, -1.319, 11.884], [-2.123, -0.396, 12.422], [-8.886, 1.071, 12.516], [-12.319, -1.383, 12.952], [-3.809, 1.62, 12.853], [-10.491, 3.26, 13.135], [-0.522, 4.017, 12.995], [-5.565, 3.692, 13.092], [-7.28, -0.966, 13.234], [-4.622, -0.63, 14.252], [-8.132, 3.375, 14.382], [-1.422, 1.755, 14.098], [-2.936, 3.979, 14.09], [0.215, -0.367, 14.12], [-11.384, 0.993, 14.196], [-6.45, 1.323, 14.298], [-9.734, -1.095, 14.425], [-12.306, -1.395, 15.716], [-8.956, 1.149, 15.648], [-2.198, -0.521, 15.624], [-5.468, 3.772, 15.756], [-0.519, 3.992, 15.687], [-10.615, 3.199, 15.832], [-3.849, 1.641, 15.62], [-7.175, -0.812, 15.894], [-9.77, -1.19, 17.309], [-11.505, 0.853, 17.204], [-6.149, 1.541, 17.244], [-7.895, 3.545, 17.158], [0.3, -0.367, 17.003], [-1.383, 1.725, 17.052], [-3.06, 3.837, 17.158], [-4.668, -0.703, 17.242], [-10.617, 3.182, 18.501], [-7.101, -0.894, 18.553], [-0.559, 3.934, 18.446], [-3.77, 1.624, 18.497], [-12.338, -1.478, 18.508], [-8.849, 1.221, 18.306], [-2.075, -0.581, 18.501], [-5.385, 3.734, 19.014]]}}], "notes_on_the_results": {"notes": ["in 1 of its 4 cells the two crystals have mixed, so the interface isn't abrupt: the barrier there is that of the mixed layer found, and not of the contact's own crystal and face, and the interface energy includes the heat of that reaction, as far as this thin cell and short search let it go"]}, "run_times": ["structure search with the learned potential PET-MAD, 4 runs (174 to 237 atoms): 682 to 1,112 s each on 16 vCPUs (AMD EPYC).", "r²SCAN relaxation in our DFT code, 4 runs (174 to 237 atoms): 189 to 689 s each on 16 vCPUs (AMD EPYC, Intel Xeon).", "r²SCAN single point in our DFT code (237 atoms): 1,522 s on 60 vCPUs (AMD EPYC).", "r²SCAN single point in our DFT code, 3 runs (174 to 184 atoms): 203 to 511 s each on 16 vCPUs (AMD EPYC)."]}